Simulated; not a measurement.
{"formula": "Rb2Pb3Cl8", "space_group": "C2/m", "property": "electric field gradients and quadrupole couplings", "method": {"name": "r²SCAN+rVV10", "program": "dft", "known_error": "In our tests on 74 crystals, 83 quadrupole couplings of various elements lay typically 10% from the measured ones, and within 25% four times in five, though small ones can be far off."}, "notes": ["The gradients are for atoms at rest. Vzz is the tensor's principal value of largest size. A coupling is the size of eQVzz/h, for the isotope's tabulated quadrupole moment Q (Stone, IAEA, INDC(NDS)-0833, 2021). A site's number counts its element's sites in the structure's order.", "Spin–orbit coupling is left out, which can move the gradients at and beside Pb. In our tests it moved some heavy elements' by next to nothing, and Bi's in Bi₂Se₃ by over half.", "We haven't compared a gradient at Pb1 and Pb2 with measurement, so the known error doesn't cover it.", "The remaining notes are on the crystal's structure and ground state.", "Without spin–orbit coupling, the gap in r²SCAN+rVV10 of a halide of Tl or Pb is typically about 10% too narrow.", "With spin–orbit coupling a gap in r²SCAN+rVV10 is usually too narrow, so it needn't be nearer the real one than the gap without."], "structure": {"cell": {"a": 15.668, "b": 8.597, "c": 7.344, "beta": 109.2}, "sites": [["Rb", "4i", 0.2691, 0, 0.8354], ["Pb", "2a", 0, 0, 0], ["Pb", "4h", 0, 0.2599, 0.5], ["Cl", "4i", 0.1083, 0, 0.4079], ["Cl", "4i", 0.3852, 0, 0.5422], ["Cl", "8j", 0.1107, 0.2287, 0.8985]], "relaxed_in": "r²SCAN+rVV10", "starting_structure": "a calculated one from the Alexandria database"}, "values": {"sites": {"Rb": {"Vzz_1e21_V_per_m2": -1.76, "asymmetry": 0.11, "isotope": "87Rb", "quadrupole_coupling_size_MHz": 5.68, "highest_NQR_line_MHz": 2.84}, "Pb1": {"Vzz_1e21_V_per_m2": 7.62, "asymmetry": 0.74}, "Pb2": {"Vzz_1e21_V_per_m2": 5.89, "asymmetry": 0.15}, "Cl1": {"Vzz_1e21_V_per_m2": -1.72, "asymmetry": 0.51, "Vzz_axis": "at 85° to its shortest bond (to Pb)", "isotope": "35Cl", "quadrupole_coupling_size_MHz": 3.4, "highest_NQR_line_MHz": 1.77}, "Cl2": {"Vzz_1e21_V_per_m2": -6.17, "asymmetry": 0.2, "Vzz_axis": "at 89° to its shortest bond (to Pb)", "isotope": "35Cl", "quadrupole_coupling_size_MHz": 12.2, "highest_NQR_line_MHz": 6.13}, "Cl3": {"Vzz_1e21_V_per_m2": -4.55, "asymmetry": 0.23, "Vzz_axis": "at 87° to its shortest bond (to Pb)", "isotope": "35Cl", "quadrupole_coupling_size_MHz": 8.98, "highest_NQR_line_MHz": 4.53}}}, "ground_state": {"method": "r²SCAN+rVV10", "program": "dft", "energy_above_hull_meV_per_atom": 73, "magnetic_order": "none"}, "notes_on_the_results": {"notes": ["By Löwdin's projections, Cl1's p orbital along the axis of Vzz holds 1.87 electrons, and the two across it 1.83 each on average; Cl2's p orbital along the axis of Vzz holds 1.94 electrons, and the two across it 1.80 each on average; Cl3's p orbital along the axis of Vzz holds 1.94 electrons, and the two across it 1.82 each on average. These counts move charge from anions to cations, so they compare only between sites with like neighbours, and to about 0.03 electron. In our tests an imbalance of under 0.2 electron followed the gradient poorly."]}, "run_times": {"this_property": ["r²SCAN+rVV10 single point with electric field gradients (13 atoms, 100 k-points): 6 s on 16 vCPUs (AMD EPYC).", "r²SCAN+rVV10 single point (13 atoms, 100 k-points): 18 s on 16 vCPUs (Intel Xeon).", "Together these used 6.4 vCPU-minutes."]}}